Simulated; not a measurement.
{"formula": "Ag3In(PO4)2", "space_group": "C2/m", "property": "Seebeck coefficient against doping and temperature", "of": {"carriers": "holes"}, "method": {"name": "Boltzmann equation at a constant relaxation time, on r²SCAN's bands with spin–orbit coupling", "program": "The DFT code and BoltzTraP2 26.3.1"}, "notes": ["BoltzTraP2 interpolated the bands from 131 k-points that symmetry leaves distinct, and misses further points near the edges by about 1 meV.", "Each mass is that of one parabolic band with as many holes and the same conductivity or Seebeck coefficient.", "The values without an axis are for grains of all orientations side by side. In so low a symmetry the axes are the conductivity's principal ones, which are found anew at each doping and temperature.", "While one sign of carrier conducts, the coefficient depends on how the relaxation time changes with energy, and not on its length. The second set of values has scattering in proportion to the density of states, which in doped crystals missed measurements by more, nearly always falling short, and sometimes had the wrong sign.", "The highest power factor is sought among the dopings of 10¹⁷ to 10²¹ per cm³ that give the coefficient the carriers' own sign, and leave the Fermi level within 0.5 eV of the gap.", "Doping only moves the Fermi level in the static crystal's bands, which is crude at 10²¹ per cm³. Phonon drag and polarons are left out, and whether the crystal can be so doped or so heated isn't calculated.", "The remaining notes are on the crystal's structure and ground state.", "r²SCAN puts Cu's and Ag's filled d levels too high, so such a compound's gap is typically 0.8 to 1.5 eV too narrow, and can close."], "caution": "Some of these results are doubtful; see the notes after them.", "values": {"net_doping_per_cm3": [1e+18, 1e+19, 1e+20, 1e+21], "seebeck_coefficient_microvolt_per_K": {"300 K": [712, 514, 318, 135], "600 K": [773, 575, 376, 178], "900 K": [790, 593, 394, 192]}, "seebeck_coefficient_with_scattering_by_density_of_states_microvolt_per_K": {"300 K": [648, 450, 255, 81], "600 K": [735, 537, 339, 148], "900 K": [742, 572, 374, 176]}, "seebeck_coefficient_by_axis_microvolt_per_K": {"best conducting": {"300 K": [702, 504, 308, 120], "600 K": [758, 559, 361, 160], "900 K": [776, 578, 380, 177]}, "second": {"300 K": [722, 524, 328, 148], "600 K": [786, 588, 389, 191], "900 K": [802, 604, 405, 203]}, "third": {"300 K": [729, 531, 335, 156], "600 K": [792, 594, 395, 196], "900 K": [804, 607, 408, 205]}}, "conductivity_over_relaxation_time_1e18_per_ohm_m_s": {"300 K": [0.0067, 0.067, 0.66, 5.6], "600 K": [0.0042, 0.042, 0.42, 3.7], "900 K": [0.003, 0.03, 0.3, 2.7]}, "conductivity_over_relaxation_time_by_axis_1e18_per_ohm_m_s": {"best conducting": {"300 K": [0.011, 0.11, 1.1, 8.9], "600 K": [0.0064, 0.064, 0.63, 5.4], "900 K": [0.0043, 0.043, 0.42, 3.7]}, "second": {"300 K": [0.0049, 0.049, 0.48, 4.2], "600 K": [0.0034, 0.034, 0.34, 3.1], "900 K": [0.0026, 0.026, 0.25, 2.3]}, "third": {"300 K": [0.004, 0.04, 0.4, 3.6], "600 K": [0.003, 0.029, 0.29, 2.7], "900 K": [0.0023, 0.023, 0.23, 2.1]}}, "fermi_level_below_the_valence_band_top_eV": {"300 K": [-0.15, -0.1, -0.03, 0.04], "600 K": [-0.37, -0.25, -0.13, 0.0], "900 K": [-0.6, -0.42, -0.24, -0.05]}, "conductivity_mass_in_electron_masses": {"300 K": [4.2, 4.2, 4.3, 5.1], "600 K": [6.6, 6.6, 6.7, 7.6], "900 K": [9.3, 9.3, 9.4, 10]}, "seebeck_mass_in_electron_masses": {"300 K": [5.5, 5.5, 5.5, 5.3], "600 K": [4.4, 4.4, 4.3, 3.9], "900 K": [3.3, 3.3, 3.3, 3.0]}, "highest_power_factor_over_relaxation_time_1e10_W_per_m_K2_s": {"300 K": 11, "600 K": 12, "900 K": 10}, "doping_at_that_power_factor_per_cm3": {"300 K": 6e+20, "600 K": 8e+20, "900 K": 9e+20}, "seebeck_coefficient_at_that_power_factor_microvolt_per_K": {"300 K": 172, "600 K": 194, "900 K": 202}, "gap_of_these_bands_eV": 1.75}, "structure": {"cell": {"a": 8.731, "b": 5.52, "c": 7.36, "beta": 94.56}, "sites": [["Ag", "2a", 0, 0, 0], ["Ag", "4i", 0.338, 0, 0.83], ["In", "2c", 0, 0, 0.5], ["P", "4i", 0.3385, 0, 0.2926], ["O", "4i", 0.2383, 0, 0.4528], ["O", "4i", 0.2415, 0, 0.1089], ["O", "8j", 0.0545, 0.274, 0.7032]], "relaxed_in": "r²SCAN", "starting_structure": "a calculated one from the Materials Project"}, "ground_state": {"method": "r²SCAN", "program": "dft", "energy_above_hull_meV_per_atom": 5, "magnetic_order": "none"}, "notes_on_the_results": {"notes": ["The bands have a gap of 1.75 eV, against a gap of 1.77 eV without spin–orbit coupling.", "Within 0.3 eV of their top, the valence bands have maxima at a point near k = (0, 0.6, 0.5) (2 valleys). Here k is in the reciprocal axes of the conventional cell. Valleys with a barrier of under 15 meV between them count as one.", "At 900 K and light doping, the undoped crystal's own electrons and holes shrink the second set's values, which then hang on the gap."], "on_the_method": {"known_error": "In our only tests with gaps over 1 eV in r²SCAN, on three oxides and TiCoSb, whose gaps reach 2.2 eV, it fell short of all 14 measured coefficients, typically by a third."}}, "run_times": {"this_property": ["r²SCAN+SOC single point with band energies, 3 runs (14 atoms, 48 k-points): from 11 s (bands at 26 k-points) to 22 s (bands at 73 k-points) on 16 vCPUs (AMD EPYC), summing to 55 s.", "BoltzTraP2, band interpolation and Boltzmann transport (14 atoms, 8 bands, 131 irreducible k-points): 8 s on 4 vCPUs (Intel Xeon).", "BoltzTraP2, band interpolation and search for valleys (14 atoms, 8 bands, 131 irreducible k-points): 3 s on 4 vCPUs (Intel Xeon).", "Together these used 15 vCPU-minutes."]}}